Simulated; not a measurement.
{"formula": "LiO3", "space_group": "Imm2", "property": "band gap", "method": {"name": "HSE06, without phonons or spin–orbit coupling", "program": "dft", "known_error": "We have no test on such magnets, and in our tests on 44 magnetic insulators of 3d metals HSE06 missed the measured gap by 0.7 eV on average."}, "notes": ["Whether the gap is direct is judged in the zone of the magnetic cell, which is twice as large as the crystal's primitive cell and folds its bands.", "The remaining notes are on the crystal's structure and ground state.", "r²SCAN can choose the wrong magnetic order, or give one to a crystal that really has none."], "values": {"band_gap_eV": 3.18, "gap_type": "indirect", "least_direct_gap_eV": 3.36, "sizes_of_the_largest_moments_within_atomic_spheres_μB": {"O": 0.3}}, "structure": {"cell": {"a": 2.898, "b": 4.953, "c": 5.413}, "sites": [["Li", "2a", 0, 0, 0], ["O", "2a", 0, 0, 0.5024], ["O", "4d", 0, 0.2231, 0.6422]], "relaxed_in": "r²SCAN", "starting_structure": "a calculated one from the Open Quantum Materials Database"}, "ground_state": {"method": "r²SCAN", "program": "dft", "energy_above_hull_meV_per_atom": 118, "band_gap_eV": 1.46, "magnetic_order": "antiferromagnetic"}, "run_times": {"this_property": ["HSE06 single point with band energies (8 atoms, 96 k-points, bands at 5 k-points, spin-polarised): 14 s on 16 vCPUs (AMD EPYC)."]}}